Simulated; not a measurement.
{"formula": "Pd14PtIn", "space_group": "Amm2", "property": "magnetic ground state among collinear orders", "method": {"name": "r²SCAN", "program": "dft", "known_error": "On metals with no moment on V to Ni or in an f shell in our tests, it told rightly whether a magnet has a net moment or is an antiferromagnet in 4 of 7, gave moments to 7 of 18 that have no magnetic order, and made weak magnets' moments several times too large. Its competing phases and elements may have used any of our builds. Put on one zero, their energies agreed within 0.13 meV per atom in nine of ten, but about one magnetic run in fifty ended in another state."}, "notes": ["The moments are spins alone, and a site's is that within a sphere whose radius is about 0.4 of its atom's shortest bond.", "A label such as Pd1 counts that element's sites, in the structure's order.", "The values with spin–orbit coupling rest on a further run, with no atom moved and the spins started along c. All the others leave it out."], "caution": "Some of these results are doubtful; see the notes after them.", "values": {"magnetic_order": "ferromagnetic", "kind_of_order_is_decided_in_this_method": true, "net_moment_μB_per_formula_unit": 4.2, "magnetisation_T": 0.2, "site_moments_μB": {"Pd1": 0.38, "Pd2": 0.31, "Pd3": 0.28, "Pd4": 0.3, "Pd5": 0.39, "Pd6": 0.21, "Pd7": 0.28, "Pt": 0.28}, "spin_polarisation_at_fermi_level_percent": -58, "with_spin_orbit": {"sizes_of_spin_moments_μB": {"Pd": {"from": 0.15, "to": 0.33}, "Pt": 0.2}, "net_spin_moment_μB_per_formula_unit": 3.28}, "without_it_on_the_same_k_points": {"sizes_of_spin_moments_μB": {"Pd": {"from": 0.18, "to": 0.37}, "Pt": 0.25}, "net_spin_moment_μB_per_formula_unit": 3.77}, "list_of_orders": [{"order": "parallel spins", "energy_meV_per_magnetic_atom": 0}, {"order": "no moments", "energy_meV_per_magnetic_atom": 5.8}]}, "structure": {"cell": {"a": 9.123, "b": 5.57, "c": 9.597}, "sites": [["Pd", "2a", 0, 0, 0.0004], ["Pd", "2a", 0, 0, 0.5], ["Pd", "4c", 0.2479, 0, 0.6677], ["Pd", "4c", 0.2494, 0, 0.1681], ["Pd", "4d", 0, 0.2497, 0.2502], ["Pd", "4e", 0.5, 0.2497, 0.0858], ["Pd", "8f", 0.2492, 0.2494, 0.4179], ["Pt", "2b", 0.5, 0, 0.3345], ["In", "2b", 0.5, 0, 0.8351]], "relaxed_in": "r²SCAN", "starting_structure": "a calculated one from the Alexandria database"}, "ground_state": {"method": "r²SCAN", "program": "dft", "energy_above_hull_meV_per_atom": 26}, "notes_on_the_results": {"notes": ["By their coarse meshes of k-points, the list's energies can be several meV off.", "The polarisation is averaged over about 0.1 eV, and is negative since it favours the minority spin.", "DFT often gives a metal weak moments that the real one lacks, so this one's may not be real.", "This is the lowest state found from ten collinear starts. The list's distances and energies, per Pd or Pt atom, are from rougher runs with fewer k-points, on the structure relaxed from parallel spins. With the two compared states relaxed and with the full k-points, the best other state lies 5.8 meV per Pd or Pt atom higher."]}}